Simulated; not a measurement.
{"film": "amorphous AlN", "gas": "HCl", "bond": "Al–N", "reaction": "Al–N + HCl → Al–Cl + H–N", "method": "Plane-wave PAW DFT in VASP 6.6.1, at Γ, in fixed periodic cells with one molecule and no spin. The learned potential PET-MAD, with D3(BJ), proposed paths from each bond's roomiest sides, chose the bonds that DFT repeats, and chose the optimiser's steps. r²SCAN+rVV10 converged every minimum and saddle on its own forces at 400 eV, and relaxed down both sides of each saddle. Vibrations, and the energies that an outcome or a doubt quotes, are also at those settings. The other energies are single points at those structures, at 600 eV and with harder PAW datasets for most non-metals, in r²SCAN+rVV10, r²SCAN, rev-vdW-DF2 and PBE0-D3(BJ), of which the last three may prefer other structures. The top and the products were also tried as a triplet and with opposed spins, in r²SCAN+rVV10.", "cells": "The film is modelled by 6 periodic cells, with no surface, which were chosen from 12 for a low energy and a wide gap. First the learned potential PET-MAD-S 1.6 quenched them from the melt at a median of about 100 K/ps, with springs to keep hot anions from pairing. r²SCAN, in an earlier build of our DFT code, then aged each by keeping whichever of over 100 local disturbances lowered it, and r²SCAN+rVV10 relaxed it to zero stress. This record uses 3 of them, with their atoms relaxed again in VASP.", "atoms_in_a_cell": {"Al": 54, "N": 54}, "check_against_measurements": "These reactions missed our check against the literature, which is thin, and covers only H₂O and H₂ at Si–O, Ge–O, Si–Si and Si–N. With zero-point energies, r²SCAN+rVV10's lowest energies of reaction were 0.5 to 1.6 eV under four measured enthalpies, in silica, a sodium silicate and amorphous silicon, with one sign right. That mean error of 1.1 eV, or 530% of their size, misses both our first mark of 35% and the looser 0.3 eV that replaced it. Looking afterwards, we found each measured value between our lowest and typical ones, so these quickly made cells' most strained bonds are probably weaker than those that such measurements see. Only two of three measured orders were right, as H₂ came out harder to free from silicon than from its nitride. Two barriers met their mark of 25% on average, which says little: H₂'s release from silicon was 36% too high, and SiO₂'s typical barrier for H₂O matched a value that a model only extrapolates from the growth of cracks.", "known_errors": "In 14 such reactions of small molecules, all four functionals put the top too low against CCSD(T), by 0.16 to 0.23 eV on average (12 to 18%). So their agreement doesn't bound the error, and a rate may be 10³ to 10⁴ times too high at 25 °C, though tunnelling would raise the true one. Their energies of reaction were 0.03 to 0.05 eV off (4 to 8%). At 26 bonds in films, none of them a sulphide or selenide, our second DFT code agreed in r²SCAN+rVV10 to about 0.01 eV (1 to 2%). So did a 2×2×2 mesh, but for In₂O₃ and silicon's Si–Si, where it was 0.05 to 0.08 eV higher (3 to 13%). The search can miss the molecule's lowest pose near a bond, which leaves a barrier too low. The rest is by the learned potential. In a cell twice as wide, tops moved by 0.05 eV on average (3%) and products by 0.08 eV (13%), mostly down. The choice of random bonds leaves a typical value unsure by about 0.2 eV (11% of a top, and 27% of an energy of reaction), and a lowest value depends on these cells' few most strained bonds. The search is less sure in a film with a metal. In three of six such cases, twice the effort found a top or products 0.3 to 0.4 eV lower (about half the lowest values' mean size). It moved medians by up to 0.4 eV (45% of their mean size) for H₂O, and by up to 1.9 eV (160%) for HBr in Al₂O₃, so a large molecule's typical values in a dense film mean little.", "definitions": "The molecule H–Y splits across one of the film's bonds M–X, to give M–Y and X–H. Here M is Al, X is N, and Y is the molecule's Cl. At a metal, Y usually ends among several cations, of which M is only one and needn't be the nearest, so a film's different bonds can give much the same products. Energies over the free gas include the strain of making room in a cell of fixed volume, which a surface would spare, and which can outweigh the bonds' own energies in a dense film or for a large molecule. The molecule reacts alone, inside the film. A second molecule, a surface, a charge or a radical can lower the barrier greatly. Other reactions, as where H goes to an atom that isn't bonded to M, weren't searched, and may be easier or end lower. These products too may lie lower once they have moved further apart. The top is the path's highest saddle, and the barrier counts from the lowest minimum found before it, which is usually the intact molecule near the bond or bound to M. Its way through the film to that minimum isn't included, and may be the slower step. The potential also proposed other forms of the molecule and of the products near the path's two ends, and the ways between those and the path weren't followed. The energy of reaction is that of the products' lowest form found. Where the film relaxed lower once the gas was taken away, energies count from that. Rates are for one bond, by harmonic transition-state theory, with no tunnelling or back reaction. Only the molecule, M, X and X's own H vibrate, none more softly than 60 cm⁻¹. A prefactor goes with the barrier as given, and so holds the zero-point term. The rate at 1 bar is the rate once there times the chance that a molecule is there, in equilibrium with an ideal gas, and free energies have each gas at 1 bar. The film needn't last at these temperatures.", "search": "The cells have 648 such bonds. The potential searched 24 at random, and 24 more whose tops or products were their cell's lowest in a quicker look at the rest. At the random ones it found the molecule falling apart once it was put there at 14, products that didn't last at 6, a saddle at 2 and the molecule splitting at another bond first at 2. Those counts aren't DFT's.", "summary_eV": {"the lowest top over the free gas": {"note": "Of the 5 bonds studied, the molecule falls apart with no barrier once it's put there at 5. The lowest start with no barrier lies about 1.2 eV over the free gas, in r²SCAN+rVV10."}, "the barrier at the bond with the lowest top": {"note": "Of the 5 bonds studied, the molecule falls apart with no barrier once it's put there at 5."}, "the lowest energy of reaction": {"r²SCAN+rVV10": -0.74, "r²SCAN": -0.38, "rev-vdW-DF2": -0.61, "PBE0-D3(BJ)": -1.08, "note": "M and X stay bonded."}, "a typical top over the free gas": {"note": "Of the 3 typical bonds studied, the molecule falls apart with no barrier once it's put there at 3."}, "a typical barrier": {"note": "None is given at a metal, where it would mostly measure dragging a bound molecule from another cation to a crowded bond."}, "a typical energy of reaction": {"r²SCAN+rVV10": 2.43, "r²SCAN": 2.75, "rev-vdW-DF2": 2.56, "PBE0-D3(BJ)": 1.97, "note": "It's over 3 bonds. M and X stay bonded at 2 of them."}}, "methods_agree_on": {"the sign of the lowest energy of reaction": true, "the sign of a typical energy of reaction": true, "the order of their energies of reaction": true}, "bonds": [{"cell": 1, "atoms_M_and_X": [25, 102], "chosen_for": "being typical", "outcome": "Once put beside the bond, the molecule falls apart with no barrier. It was let go from a structure that the potential had relaxed with the molecule held together, which is no minimum, and which r²SCAN+rVV10 at 400 eV puts about 5.3 eV over the free gas.", "over_the_free_gas_and_the_bare_film_eV": {"products": {"r²SCAN+rVV10": 2.29, "r²SCAN": 2.6, "rev-vdW-DF2": 2.52, "PBE0-D3(BJ)": 1.85}}, "r²SCAN+rVV10": {"zero-point_energies_to_add_eV": {"products": 0.21}, "bare_film": {"M's_neighbours_Å": "N 1.87, N 1.91, N 1.92, N 1.93", "X's_neighbours_Å": "Al 1.92, Al 1.94, Al 1.99, Al 2.11", "angles_at_X_from_M_degrees": [102, 106, 124], "distances_Å": {"M–X": 1.92}, "Bader_charges": {"M": 2.4, "X": -2.39}, "gap_at_Γ_eV": {"r²SCAN+rVV10": 2.92, "PBE0-D3(BJ)": 4.45}}, "products": {"distances_Å": {"M–X": 2.78, "M–Y": 2.22, "Y–H": 2.61, "X–H": 1.01}, "Bader_charges": {"M": 2.39, "X": -1.98, "Y": -0.97, "H": 0.34}, "Y's_neighbours_Å": "Al 2.20, Al 2.22, Al 2.49, Al 2.67, Al 2.83", "other_bonds_changed": {"made": {"Al–N": 1, "Al–Cl(Y)": 3, "Al–N(X)": 1}, "parted": {"Al–N(X)": 1}}, "gap_at_Γ_eV": {"r²SCAN+rVV10": 3.1, "PBE0-D3(BJ)": 4.61}}, "atoms_about_M_in_the_products_Å": "Al(M) 0.00 0.00 0.00; N 0.70 0.33 1.66; N -1.03 -1.44 -0.51; N 1.30 -0.20 -1.29; H(H) -1.99 -0.04 0.59; Cl(Y) -0.92 1.80 -0.93; Al 0.39 -1.71 -1.83; N(X) -2.53 0.77 0.86; Al 2.13 1.67 0.78; Al 1.23 -1.61 1.99; Al 2.83 -0.84 -0.51; Al -1.54 -2.38 1.00; Al 1.54 1.39 -2.26; N 1.73 2.59 -0.87; Al -2.43 -1.38 -1.91; Al -1.92 2.61 1.20; Al -1.56 1.29 -2.98; N 0.19 1.47 -3.61; N -0.38 3.75 1.22; N -2.91 -1.76 2.19; Al 0.47 4.02 -0.47; Al -4.15 0.55 -0.01; N -2.03 2.09 3.02; Al -3.34 0.77 2.60; N -4.08 -1.33 -0.69; N -2.77 2.73 -2.76; N -3.39 3.59 0.55; N -4.89 1.28 1.63", "rates": {"25 °C": {"free_energy_of_reaction_eV": 2.96}, "400 °C": {"free_energy_of_reaction_eV": 3.61}, "900 °C": {"free_energy_of_reaction_eV": 4.46}}}}, {"cell": 1, "atoms_M_and_X": [54, 65], "chosen_for": "being typical", "outcome": "Once put beside the bond, the molecule falls apart with no barrier. It was let go from a structure that the potential had relaxed with the molecule held together, which is no minimum, and which r²SCAN+rVV10 at 400 eV puts about 4.8 eV over the free gas. M and X stay bonded in the products.", "over_the_free_gas_and_the_bare_film_eV": {"products": {"r²SCAN+rVV10": 2.55, "r²SCAN": 2.87, "rev-vdW-DF2": 2.59, "PBE0-D3(BJ)": 2.06}}, "r²SCAN+rVV10": {"zero-point_energies_to_add_eV": {"products": 0.18}, "bare_film": {"M's_neighbours_Å": "N 1.86, N 1.89, N 1.90, N 1.98", "X's_neighbours_Å": "Al 1.85, Al 1.90, Al 1.92, Al 1.95", "angles_at_X_from_M_degrees": [112, 116, 121], "distances_Å": {"M–X": 1.9}, "Bader_charges": {"M": 2.41, "X": -2.4}, "gap_at_Γ_eV": {"r²SCAN+rVV10": 2.92, "PBE0-D3(BJ)": 4.45}}, "products": {"distances_Å": {"M–X": 1.9, "M–Y": 2.69, "Y–H": 2.21, "X–H": 1.03}, "Bader_charges": {"M": 2.42, "X": -2.02, "Y": -0.9, "H": 0.37}, "Y's_neighbours_Å": "Al 2.17, Al 2.57, Al 2.69", "other_bonds_changed": {"made": {"Al–Cl(Y)": 2, "Al–N": 3}, "parted": {"Al–N(X)": 1, "Al–N": 1}}, "gap_at_Γ_eV": {"r²SCAN+rVV10": 2.49, "PBE0-D3(BJ)": 4.01}}, "atoms_about_M_in_the_products_Å": "Al(M) 0.00 0.00 0.00; N -0.34 0.84 -1.64; N 1.04 -1.57 -0.03; N(X) 0.70 1.18 1.32; N -1.87 0.03 0.38; H(H) 1.56 1.46 0.82; Al -1.95 1.41 -1.03; Cl(Y) 2.46 0.51 -0.96; Al -0.69 -0.48 -2.87; Al 2.01 -1.89 -1.78; Al 1.31 0.46 2.98; Al 0.03 2.58 2.34; N -1.67 2.11 2.61; N 3.01 -0.11 2.35; N 1.79 1.69 -3.56; Al 3.18 0.42 -3.00; Al 3.81 1.51 1.78; N 0.92 2.05 3.92; N 3.95 2.25 0.15; Al 2.80 3.53 -0.76; N 3.76 -1.33 -2.42", "rates": {"25 °C": {"free_energy_of_reaction_eV": 3.18}, "400 °C": {"free_energy_of_reaction_eV": 3.81}, "900 °C": {"free_energy_of_reaction_eV": 4.63}}}}, {"cell": 2, "atoms_M_and_X": [8, 85], "chosen_for": "a low top and low products", "outcome": "Once put beside the bond, the molecule falls apart with no barrier. It was let go from a structure that the potential had relaxed with the molecule held together, which is no minimum, and which r²SCAN+rVV10 at 400 eV puts about 1.2 eV over the free gas. M and X stay bonded in the products.", "over_the_free_gas_and_the_bare_film_eV": {"products": {"r²SCAN+rVV10": -0.74, "r²SCAN": -0.38, "rev-vdW-DF2": -0.61, "PBE0-D3(BJ)": -1.08}}, "r²SCAN+rVV10": {"zero-point_energies_to_add_eV": {"products": 0.15}, "bare_film": {"M's_neighbours_Å": "N 1.81, N 1.85, N 1.86, N 1.97", "X's_neighbours_Å": "Al 1.85, Al 1.86, Al 1.90, Al 1.91", "angles_at_X_from_M_degrees": [86, 107, 162], "distances_Å": {"M–X": 1.86}, "Bader_charges": {"M": 2.39, "X": -2.41}, "gap_at_Γ_eV": {"r²SCAN+rVV10": 2.69, "PBE0-D3(BJ)": 4.21}}, "products": {"distances_Å": {"M–X": 2.0, "M–Y": 2.57, "Y–H": 2.22, "X–H": 1.04}, "Bader_charges": {"M": 2.4, "X": -2.16, "Y": -0.93, "H": 0.45}, "Y's_neighbours_Å": "Al 2.35, Al 2.47, Al 2.57, Al 2.69, Al 2.85", "other_bonds_changed": {"made": {"Al–Cl(Y)": 3}}, "gap_at_Γ_eV": {"r²SCAN+rVV10": 2.81, "PBE0-D3(BJ)": 4.32}}, "atoms_about_M_in_the_products_Å": "Al(M) 0.00 0.00 0.00; N 1.20 1.08 -0.80; N -1.45 1.13 -0.08; N 0.08 0.04 1.94; N(X) -0.60 -1.90 0.20; H(H) -1.36 -1.68 -0.48; Al -1.62 0.94 1.71; Cl(Y) -0.53 -0.85 -2.37; Al -0.97 -1.44 1.96; Al -0.25 2.64 -0.48; Al 2.72 1.12 0.20; Al -2.87 0.50 -1.05; Al 1.15 -2.90 0.23; Al 1.60 1.02 -2.63; N -3.48 -1.24 -0.80; Al -1.47 -3.71 0.11; N -2.74 0.90 -2.90; Al 1.57 -2.29 -3.23; Al -3.76 -1.90 0.88; N 0.05 -4.27 1.04; N -1.23 -4.05 -1.69; Al -2.19 -0.41 -3.98; Al -1.51 -2.97 -3.18; N -0.04 -2.69 -4.28", "rates": {"25 °C": {"free_energy_of_reaction_eV": -0.14}, "400 °C": {"free_energy_of_reaction_eV": 0.48}, "900 °C": {"free_energy_of_reaction_eV": 1.28}}}}, {"cell": 2, "atoms_M_and_X": [8, 100], "chosen_for": "a low top", "outcome": "Once put beside the bond, the molecule falls apart with no barrier. It was let go from a structure that the potential had relaxed with the molecule held together, which is no minimum, and which r²SCAN+rVV10 at 400 eV puts about 1.5 eV over the free gas. M and X stay bonded in the products.", "over_the_free_gas_and_the_bare_film_eV": {"products": {"r²SCAN+rVV10": -0.55, "r²SCAN": -0.2, "rev-vdW-DF2": -0.41, "PBE0-D3(BJ)": -0.92}}, "r²SCAN+rVV10": {"zero-point_energies_to_add_eV": {"products": 0.16}, "bare_film": {"M's_neighbours_Å": "N 1.81, N 1.85, N 1.86, N 1.97", "X's_neighbours_Å": "Al 1.81, Al 1.83, Al 1.85, Al 1.96", "angles_at_X_from_M_degrees": [88, 92, 113], "distances_Å": {"M–X": 1.85}, "Bader_charges": {"M": 2.39, "X": -2.4}, "gap_at_Γ_eV": {"r²SCAN+rVV10": 2.69, "PBE0-D3(BJ)": 4.21}}, "products": {"distances_Å": {"M–X": 1.89, "M–Y": 2.46, "Y–H": 3.63, "X–H": 1.03}, "Bader_charges": {"M": 2.42, "X": -2.13, "Y": -0.94, "H": 0.42}, "Y's_neighbours_Å": "Al 2.34, Al 2.46, Al 2.47, Al 2.72", "other_bonds_changed": {"made": {"Al–Cl(Y)": 2}}, "gap_at_Γ_eV": {"r²SCAN+rVV10": 2.88, "PBE0-D3(BJ)": 4.39}}, "atoms_about_M_in_the_products_Å": "Al(M) 0.00 0.00 0.00; N 1.21 1.18 -0.74; N -0.41 -1.81 0.29; N(X) -1.52 1.12 0.02; N 0.14 0.17 1.99; Cl(Y) -0.50 -0.81 -2.27; Al -0.84 -1.38 2.00; Al -1.55 0.98 1.85; H(H) -1.76 2.04 -0.39; Al 0.08 2.80 -0.46; Al -2.91 0.43 -1.01; Al 1.67 1.09 -2.58; N -2.59 -0.64 2.11; N -2.67 0.95 -2.83; N -1.65 3.46 -1.47; Al -1.61 2.39 -3.04; Al 1.65 -2.22 -3.16; Al -2.11 -0.37 -3.91; Al -1.44 -2.92 -3.12; N -4.15 1.83 -0.84; N 0.03 -2.61 -4.21; Al -3.61 3.56 -0.65", "rates": {"25 °C": {"free_energy_of_reaction_eV": 0.06}, "400 °C": {"free_energy_of_reaction_eV": 0.68}, "900 °C": {"free_energy_of_reaction_eV": 1.48}}}}, {"cell": 3, "atoms_M_and_X": [19, 99], "chosen_for": "being typical", "outcome": "Once put beside the bond, the molecule falls apart with no barrier. It was let go from a structure that the potential had relaxed with the molecule held together, which is no minimum, and which r²SCAN+rVV10 at 400 eV puts about 5.4 eV over the free gas. M and X stay bonded in the products.", "over_the_free_gas_and_the_bare_film_eV": {"products": {"r²SCAN+rVV10": 2.46, "r²SCAN": 2.79, "rev-vdW-DF2": 2.55, "PBE0-D3(BJ)": 2.02}}, "r²SCAN+rVV10": {"zero-point_energies_to_add_eV": {"products": 0.2}, "bare_film": {"M's_neighbours_Å": "N 1.83, N 1.89, N 1.92, N 1.92", "X's_neighbours_Å": "Al 1.84, Al 1.89, Al 1.90, Al 2.00", "angles_at_X_from_M_degrees": [100, 121, 122], "distances_Å": {"M–X": 1.89}, "Bader_charges": {"M": 2.42, "X": -2.39}, "gap_at_Γ_eV": {"r²SCAN+rVV10": 2.61, "PBE0-D3(BJ)": 4.14}}, "products": {"distances_Å": {"M–X": 2.03, "M–Y": 2.47, "Y–H": 2.17, "X–H": 1.03}, "Bader_charges": {"M": 2.42, "X": -2.04, "Y": -1.01, "H": 0.4}, "Y's_neighbours_Å": "Al 2.05, Al 2.19, Al 2.47, Al 2.61, Al 2.65", "other_bonds_changed": {"made": {"Al–Cl(Y)": 4}, "parted": {"Al–N(X)": 1}}, "gap_at_Γ_eV": {"r²SCAN+rVV10": 2.53, "PBE0-D3(BJ)": 4.04}}, "atoms_about_M_in_the_products_Å": "Al(M) 0.00 0.00 0.00; N -1.46 -0.22 -1.18; N 0.15 -1.35 1.31; N -0.22 1.60 1.04; N(X) 1.35 -0.07 -1.51; H(H) 2.00 -0.79 -1.14; Cl(Y) 2.30 -0.08 0.89; Al -1.94 -1.93 -0.58; Al -2.72 1.03 -0.60; Al 0.81 -2.88 0.60; Al 1.30 2.06 2.08; Al 1.49 -1.09 2.65; Al 2.24 1.55 -1.75; Al 1.64 -0.40 -3.29; N 1.24 0.67 3.48; N 2.47 -2.81 -0.46; Al 1.24 -3.05 -1.87; Al 4.06 0.97 0.78; N 3.18 2.42 1.45; Al 3.84 -2.19 0.86; N 2.16 -2.26 -3.42; N 3.23 -2.09 2.64; N 2.55 1.21 -3.75; N 5.02 -0.60 0.47", "rates": {"25 °C": {"free_energy_of_reaction_eV": 3.12}, "400 °C": {"free_energy_of_reaction_eV": 3.77}, "900 °C": {"free_energy_of_reaction_eV": 4.62}}}}], "run_times": ["r²SCAN+rVV10 relaxation of the film alone, in VASP, 3 runs (108 atoms): 117 to 207 s each on 16 vCPUs (Intel Xeon).", "a search for the reaction's paths with the learned potential PET-MAD and D3(BJ), 3 runs (110 atoms): 4,023 to 7,889 s each on 8 vCPUs (AMD EPYC, Intel Xeon).", "r²SCAN+rVV10 search for the saddle and its two sides, in VASP, with the learned potential PET-MAD choosing the steps, 5 runs (110 atoms): 348 to 853 s each on 16 vCPUs (AMD EPYC, Intel Xeon).", "r²SCAN+rVV10 relaxation of the products, in VASP, with the learned potential PET-MAD choosing the steps, 5 runs (110 atoms): 183 to 286 s each on 16 vCPUs (AMD EPYC, Intel Xeon).", "single points in r²SCAN+rVV10, then rev-vdW-DF2, then r²SCAN, then PBE0-D3(BJ), in VASP, 9 runs (2 to 110 atoms): 176 to 938 s each on 16 vCPUs (AMD EPYC, Intel Xeon).", "r²SCAN+rVV10 vibrations of the reacting atoms, by finite differences, in VASP, 10 runs (108 to 110 atoms): 438 to 1,029 s each on 16 vCPUs (AMD EPYC, Intel Xeon).", "r²SCAN+rVV10 single points with no spin, opposed spins and as a triplet, in VASP, 5 runs (110 atoms): 359 to 1,744 s each on 16 vCPUs (AMD EPYC, Intel Xeon).", "r²SCAN+rVV10 relaxation of the film once the gas is taken out, in VASP, with the learned potential PET-MAD choosing the steps, 5 runs (108 atoms): 139 to 632 s each on 16 vCPUs (AMD EPYC, Intel Xeon).", "r²SCAN+rVV10 relaxation and vibrations of the free gas, in VASP (2 atoms): 303 s on 16 vCPUs (Intel Xeon)."]}